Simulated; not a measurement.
{"formula": "YZr2F11", "space_group": "Ibam", "property": "electric field gradients and quadrupole couplings", "method": {"name": "r²SCAN", "program": "dft", "known_error": "In our tests on 74 crystals, 83 quadrupole couplings of various elements lay typically 10% from the measured ones, and within 25% four times in five, though small ones can be far off."}, "notes": ["The gradients are for atoms at rest. Vzz is the tensor's principal value of largest size. A coupling is the size of eQVzz/h, for the isotope's tabulated quadrupole moment Q (Stone, IAEA, INDC(NDS)-0833, 2021). A site's number counts its element's sites in the structure's order.", "The remaining notes are on the crystal's structure and ground state.", "The gap of a halide in r²SCAN is typically 25 to 35% too narrow, by our tests."], "values": {"sites": {"Y": {"Vzz_1e21_V_per_m2": 6.01, "asymmetry": 0.23}, "Zr": {"Vzz_1e21_V_per_m2": -6.43, "asymmetry": 0.4, "Vzz_axis": "at 52° to its shortest bond (to F)", "isotope": "91Zr", "quadrupole_coupling_size_MHz": 27.3, "highest_NQR_line_MHz": 7.97}, "F1": {"Vzz_1e21_V_per_m2": 10.0, "asymmetry": 0.62}, "F2": {"Vzz_1e21_V_per_m2": 9.8, "asymmetry": 0.15}, "F3": {"Vzz_1e21_V_per_m2": 7.3, "asymmetry": 0.5}, "F4": {"Vzz_1e21_V_per_m2": 7.01, "asymmetry": 0.37}}}, "structure": {"cell": {"a": 7.747, "b": 9.923, "c": 10.594}, "sites": [["Y", "4a", 0, 0, 0.25], ["Zr", "8j", 0.1369, 0.3184, 0], ["F", "4d", 0.5, 0, 0], ["F", "8j", 0.1286, 0.7174, 0], ["F", "16k", 0.101, 0.1804, 0.14], ["F", "16k", 0.2286, 0.0752, 0.3671]], "relaxed_in": "r²SCAN", "starting_structure": "a calculated one from the Alexandria database"}, "ground_state": {"method": "r²SCAN", "program": "dft", "energy_above_hull_meV_per_atom": 9, "magnetic_order": "none"}, "run_times": {"this_property": ["r²SCAN single point with electric field gradients (28 atoms, 96 k-points): 9 s on 16 vCPUs (AMD EPYC)."]}}